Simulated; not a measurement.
{"material": "AgTaO₃/K₀.₅Ag₀.₅Ta₀.₇₅Nb₀.₂₅O₃ on SrTiO₃(001)", "family": "junctions of perovskite oxides", "design": {"substrate": "SrTiO3", "face": "001", "first": "AgTaO3", "second": "K0.5Ag0.5Ta0.75Nb0.25O3"}, "junction": "AgTaO₃/K₀.₅Ag₀.₅Ta₀.₇₅Nb₀.₂₅O₃ on SrTiO₃(001)", "structure": "perovskite", "substrate": "SrTiO₃", "face": "(001)", "method": {"program": "dft", "version": "0.2.0 for most permittivities and relaxations of superlattices", "settings": "PAW at 520 eV. Each layer is relaxed in r²SCAN as a strained bulk crystal. Its band edges are those of a dielectric-dependent hybrid, which is PBE0 with its share of exact exchange set once to the inverse of the layer's electronic permittivity in r²SCAN. r²SCAN adds the shifts from a finer k-mesh and from spin–orbit coupling. The potentials at the atoms of an r²SCAN superlattice line up the two layers, whose middles are held while the interfaces relax, and the barriers are the mean of its two interfaces'."}, "check_against_measurements": {"summary": "The barrier for holes was compared with five measured junctions (Schafranek et al., 2011; Treske et al., 2015; Baniecki et al., 2017; Kim et al., 2019; Hoffmann et al., 2026), which are too few for a verdict. Two of the five are photoemission values that their authors think 0.3 and 0.4 eV too small, and two more junctions were left out since laboratories disagree. Its mean error was 0.58 eV in a value, more than the measured values' mean size of 0.34 eV, and 0.43 eV in a change between two junctions, which beats predicting no change (0.73 eV) only through one of the five. Two barriers calculated as 1.1 eV were measured as 0.16 and 0.30 eV, and one calculated as −0.54 eV as 0.15 eV. HSE06, which hadn't been chosen beforehand, did better on the same five, with 0.37 eV in a value and 0.16 eV in a change. The barrier for electrons did worse than predicting no change, with a mean error of 1.2 eV on six junctions, whose values were derived from valence offsets and gaps, or from tunnelling fits that their authors call underestimates (Kim et al., 2017 and 2019; Cho et al., 2021). Alloys and the gaps are unchecked.", "properties": {"barrier for holes": {"bar": "missed, with too few cases, an error in a change of 0.43 eV, against a bar of 0.35 and 0.73 for predicting no change, and an error in a value of 0.58 eV, against a bar of 0.17", "least_change_taken_as_resolved": "0.75 eV"}}, "failed": {"barrier for electrons": "an error in a change of 0.83 eV, against a bar of 0.13 and 0.27 for predicting no change"}}, "warnings": "An alloy is one small ordered cell, the interfaces are undoped, and the atoms don't vibrate. Whether a layer could be grown, or would relax its strain, separate or take another structure, is untested. Each bulk layer keeps a centre of inversion, so a ferroelectric is calculated unpolarised. The superlattice's free planes can polarise. In five junctions with a titanate, barring their moves in the plane changed the r²SCAN line-up by up to 0.05 eV. Relaxed in the DFT code's r²SCAN, eleven alloys' lattice constants lay from 0.1% below to 0.8% above the interpolated ones, so an alloy's strains can be out by that much. Two B cations in equal amounts are in rock-salt order, whose gap may be far from a random alloy's. The layers share an AO plane at one interface and a BO₂ plane at the other, and the barriers are the mean of the two. Those planes leave no charge even where the cations' valences differ, so any electron gas is left out.", "definitions": "The barrier for electrons is the second layer's conduction edge less the first's, and that for holes is the first's valence edge less the second's. Of the four methods, the last is the result, and the only one that the check against measurements speaks of. The substrate only sets the lattice in the plane. Strain is positive under tension, against a lattice that in an alloy is interpolated linearly between calculated ones.", "barriers_from_the_first_layer_into_the_second_eV": {"r²SCAN": {"electrons": -0.323, "holes": 0.094}, "HSE06": {"electrons": -0.375, "holes": 0.083}, "dielectric-dependent hybrid": {"electrons": -0.332, "holes": 0.156}, "that hybrid with spin–orbit coupling": {"electrons": -0.347, "holes": 0.225}}, "calculated_alignment": "staggered (type II)", "layers": [{"material": "AgTaO₃", "is_an_ordered_model_of_an_alloy": false, "strains_along_the_cell_vectors_in_the_plane_percent": [-0.54, -0.54], "principal_strains_in_the_plane_percent": [-0.54, -0.54], "strain_along_the_growth_percent": 0.44, "mean_bonds_A": {"Ta–O": 1.987}, "mean_B_O_B_angles_degrees": {"in the plane": 159.7, "across the plane": 163.9}, "electronic_permittivity_r2scan": 5.94, "share_of_exact_exchange": 0.168, "orbitals_of_the_edges_r2scan": {"valence": {"O 2p": 0.431, "Ag 4d": 0.563}, "conduction": {"Ta 5d": 1.0}}, "gap_eV": {"r²SCAN": 2.304, "HSE06": 3.408, "dielectric-dependent hybrid": 3.41, "that hybrid with spin–orbit coupling": 3.285}, "structure_before_relaxing_A": {"symbols": ["O", "O", "O", "O", "O", "O", "O", "O", "O", "O", "O", "O", "Ta", "Ta", "Ta", "Ta", "Ag", "Ag", "Ag", "Ag"], "cell": [[5.524, 0.0, 0.0], [0.0, 5.524, 0.0], [0.0, 0.0, 7.879565]], "positions": [[1.2429, 1.5191, -0.197003], [4.0049, 1.2429, 0.197003], [1.5191, 4.2811, -0.197003], [4.2811, 4.0049, 0.197003], [0.276181, 0.0, 1.969891], [2.485819, 2.762, 1.969891], [1.5191, 1.2429, 4.136785], [4.2811, 1.5191, 3.74278], [1.2429, 4.0049, 4.136785], [4.0049, 4.2811, 3.74278], [-0.276181, 0.0, 5.909673], [3.038181, 2.762, 5.909673], [0.0, 0.0, 0.0], [2.762, 2.762, 0.0], [0.0, 0.0, 3.939782], [2.762, 2.762, 3.939782], [2.762, 0.0, 1.969891], [0.0, 2.762, 1.969891], [2.762, 0.0, 5.909673], [0.0, 2.762, 5.909673]]}, "structure_after_relaxing_A": {"symbols": ["O", "O", "O", "O", "O", "O", "O", "O", "O", "O", "O", "O", "Ta", "Ta", "Ta", "Ta", "Ag", "Ag", "Ag", "Ag"], "cell": [[5.524, 0.0, 0.0], [0.0, 5.524, 0.0], [0.0, 0.136939, 7.888269]], "positions": [[1.178247, 1.719462, 7.688302], [3.940247, 1.179477, 0.199967], [1.583753, 4.481462, 7.688302], [4.345753, 3.941477, 0.199967], [0.27963, 0.034235, 1.972067], [2.48237, 2.796235, 1.972067], [1.583753, 1.247947, 4.144102], [4.345753, 1.650993, 3.744168], [1.178247, 4.009947, 4.144102], [3.940247, 4.412993, 3.744168], [5.24437, 0.102704, 5.916202], [3.04163, 2.864704, 5.916202], [0.0, 0.0, 0.0], [2.762, 2.762, 0.0], [0.0, 0.06847, 3.944135], [2.762, 2.83047, 3.944135], [2.748372, 0.034235, 1.972067], [0.013628, 2.796235, 1.972067], [2.775628, 0.102704, 5.916202], [-0.013628, 2.864704, 5.916202]]}}, {"material": "K₀.₅Ag₀.₅Ta₀.₇₅Nb₀.₂₅O₃", "is_an_ordered_model_of_an_alloy": true, "strains_along_the_cell_vectors_in_the_plane_percent": [-1.36, -1.36], "principal_strains_in_the_plane_percent": [-1.36, -1.36], "strain_along_the_growth_percent": 0.89, "mean_bonds_A": {"Ta–O": 1.978, "Nb–O": 1.98}, "mean_B_O_B_angles_degrees": {"in the plane": 167.2, "across the plane": 169.9}, "electronic_permittivity_r2scan": 5.57, "share_of_exact_exchange": 0.18, "orbitals_of_the_edges_r2scan": {"valence": {"O 2p": 0.477, "Ag 4d": 0.523}, "conduction": {"O 2p": 0.007, "Ta 5d": 0.418, "Nb 4d": 0.564, "Ag 4d": 0.009}}, "gap_eV": {"r²SCAN": 2.074, "HSE06": 3.116, "dielectric-dependent hybrid": 3.234, "that hybrid with spin–orbit coupling": 3.162}, "structure_before_relaxing_A": {"symbols": ["O", "O", "O", "O", "O", "O", "O", "O", "O", "O", "O", "O", "Ta", "Ta", "Ta", "Nb", "K", "Ag", "K", "Ag"], "cell": [[5.524, 0.0, 0.0], [0.0, 5.524, 0.0], [0.0, 0.0, 7.984192]], "positions": [[1.2429, 1.5191, -0.19962], [4.0049, 1.2429, 0.19962], [1.5191, 4.2811, -0.19962], [4.2811, 4.0049, 0.19962], [0.276179, 0.0, 1.996048], [2.485821, 2.762, 1.996048], [1.2429, 1.5191, 4.191716], [4.0049, 1.2429, 3.792476], [1.5191, 4.2811, 4.191716], [4.2811, 4.0049, 3.792476], [-0.276179, 0.0, 5.988144], [3.038179, 2.762, 5.988144], [0.0, 0.0, 0.0], [2.762, 2.762, 0.0], [0.0, 0.0, 3.992096], [2.762, 2.762, 3.992096], [2.762, 0.0, 1.996048], [0.0, 2.762, 1.996048], [2.762, 0.0, 5.988144], [0.0, 2.762, 5.988144]]}, "structure_after_relaxing_A": {"symbols": ["O", "O", "O", "O", "O", "O", "O", "O", "O", "O", "O", "O", "Ta", "Ta", "Ta", "Nb", "K", "Ag", "K", "Ag"], "cell": [[5.524, 0.0, 0.0], [0.0, 5.524, 0.0], [0.000807, -3.1e-05, 7.98984]], "positions": [[1.257333, 1.504802, 7.805803], [4.016158, 1.253371, 0.000851], [1.50865, 4.270598, 7.988989], [4.267474, 4.019168, 0.184037], [0.092579, 0.148904, 1.998424], [2.611282, 2.670174, 1.994771], [1.252537, 1.50884, 4.179627], [4.012398, 1.250526, 3.99418], [1.51241, 4.273443, 3.99566], [4.27227, 4.015129, 3.810214], [5.432228, -0.148934, 5.991417], [2.913525, 2.853795, 5.99507], [-0.0, -0.0, -0.0], [2.762, 2.762, -0.0], [0.000404, -1.5e-05, 3.99492], [2.762404, 2.761985, 3.99492], [2.784867, -0.023183, 2.000052], [0.017452, 2.746694, 2.000625], [2.73994, 0.023152, 5.989789], [-0.016645, 2.777275, 5.989215]]}}], "superlattice": {"thicknesses_A": {"AgTaO₃": 21.7, "K₀.₅Ag₀.₅Ta₀.₇₅Nb₀.₂₅O₃": 26.0}, "atoms_held": [1, 3, 6, 8, 11, 14, 17, 20, 23, 26, 29, 31, 34, 36, 39, 42, 45, 48, 51, 53, 56, 59, 63, 66, 70, 73, 76, 79, 82, 85, 89, 92, 95, 98, 102, 105, 108, 111, 115, 118], "structure_before_relaxing_A": {"symbols": ["O", "O", "O", "O", "O", "O", "O", "O", "O", "O", "O", "O", "O", "O", "O", "O", "O", "O", "O", "O", "O", "O", "O", "O", "O", "O", "O", "O", "O", "O", "O", "O", "O", "Ta", "Ta", "Ta", "Ta", "Ta", "Ta", "Ta", "Ta", "Ta", "Ta", "Ta", "Ag", "Ag", "Ag", "Ag", "Ag", "Ag", "Ag", "Ag", "Ag", "Ag", "Ag", "O", "O", "O", "O", "O", "O", "O", "O", "O", "O", "O", "O", "O", "O", "O", "O", "O", "O", "O", "O", "O", "O", "O", "O", "O", "O", "O", "O", "O", "O", "O", "O", "O", "O", "O", "O", "O", "O", "O", "Ta", "Ta", "Ta", "Ta", "Ta", "Ta", "Ta", "Ta", "Ta", "Ta", "Nb", "Nb", "Nb", "K", "K", "K", "Ag", "Ag", "Ag", "K", "K", "K", "K", "Ag", "Ag", "Ag"], "cell": [[5.524, 0.0, 0.0], [0.0, 5.524, 0.0], [0.002623, 0.376482, 47.65972]], "positions": [[1.18087, 1.959004, 47.459753], [1.178247, 1.719462, 7.688302], [1.178247, 1.856401, 15.576571], [3.940247, 1.316416, 8.088236], [3.940247, 1.453355, 15.976505], [1.586376, 4.721004, 47.459753], [1.583753, 4.481462, 7.688302], [1.583753, 4.618401, 15.576571], [4.345753, 4.078416, 8.088236], [4.345753, 4.215355, 15.976505], [0.27963, 0.034235, 1.972067], [0.27963, 0.171174, 9.860336], [0.27963, 0.308113, 17.748605], [2.48237, 2.796235, 1.972067], [2.48237, 2.933174, 9.860336], [2.48237, 3.070113, 17.748605], [1.583753, 1.247947, 4.144102], [1.583753, 1.384886, 12.032371], [1.583753, 1.521825, 19.92064], [4.345753, 1.650993, 3.744168], [4.345753, 1.787932, 11.632437], [4.345753, 1.924871, 19.520706], [1.178247, 4.009947, 4.144102], [1.178247, 4.146886, 12.032371], [1.178247, 4.283825, 19.92064], [3.940247, 4.412993, 3.744168], [3.940247, 4.549932, 11.632437], [3.940247, 4.686871, 19.520706], [5.24437, 0.102704, 5.916202], [5.24437, 0.239643, 13.804471], [3.04163, 2.864704, 5.916202], [3.04163, 3.001643, 13.804471], [3.04163, 3.138582, 21.69274], [0.0, -0.0, -0.0], [5.524, 0.136939, 7.888269], [5.524, 0.273878, 15.776538], [2.762, 2.898939, 7.888269], [2.762, 3.035878, 15.776538], [5.524, 0.06847, 3.944135], [5.524, 0.205409, 11.832404], [5.524, 0.342348, 19.720673], [2.762, 2.83047, 3.944135], [2.762, 2.967409, 11.832404], [2.762, 3.104348, 19.720673], [2.748372, 0.034235, 1.972067], [2.748372, 0.171174, 9.860336], [2.748372, 0.308113, 17.748605], [0.013628, 2.796235, 1.972067], [0.013628, 2.933174, 9.860336], [0.013628, 3.070113, 17.748605], [2.775628, 0.102704, 5.916202], [2.775628, 0.239643, 13.804471], [5.510372, 2.864704, 5.916202], [5.510372, 3.001643, 13.804471], [5.510372, 3.138582, 21.69274], [1.256728, 1.881407, 23.506163], [1.257535, 1.881376, 31.496003], [1.258342, 1.881345, 39.485843], [4.01636, 1.629945, 23.691051], [4.017167, 1.629914, 31.680891], [4.017974, 1.629883, 39.670731], [4.016158, 1.253371, 0.000851], [1.508045, 4.647203, 23.689349], [1.508852, 4.647172, 31.679189], [1.509659, 4.647141, 39.669029], [4.267676, 4.395742, 23.874237], [4.268483, 4.395711, 31.864077], [4.26929, 4.39568, 39.853917], [4.267474, 4.019168, 0.184037], [0.092781, 0.525478, 25.688624], [0.093588, 0.525447, 33.678464], [0.094395, 0.525416, 41.668304], [2.611484, 3.046748, 25.684971], [2.612291, 3.046717, 33.674811], [2.613098, 3.046686, 41.664651], [1.252739, 1.885414, 27.869827], [1.253546, 1.885383, 35.859667], [1.254353, 1.885352, 43.849507], [4.0126, 1.6271, 27.68438], [4.013407, 1.627069, 35.67422], [4.014214, 1.627038, 43.66406], [1.512612, 4.650017, 27.68586], [1.513419, 4.649986, 35.6757], [1.514226, 4.649955, 43.66554], [4.272472, 4.391703, 27.500414], [4.273279, 4.391672, 35.490254], [4.274086, 4.391641, 43.480094], [5.431623, 0.227671, 21.691777], [5.43243, 5.75164, 29.681617], [5.433237, 5.751609, 37.671457], [5.434044, 5.751578, 45.661297], [2.913727, 3.230369, 29.68527], [2.914534, 3.230338, 37.67511], [2.915341, 3.230307, 45.66495], [5.524202, 0.376574, 23.6902], [5.525009, 0.376543, 31.68004], [5.525816, 0.376512, 39.66988], [2.762202, 3.138574, 23.6902], [2.763009, 3.138543, 31.68004], [2.763816, 3.138512, 39.66988], [2.762, 2.762, -0.0], [5.524606, 0.376559, 27.68512], [5.525413, 0.376528, 35.67496], [5.52622, 0.376497, 43.6648], [2.762606, 3.138559, 27.68512], [2.763413, 3.138528, 35.67496], [2.76422, 3.138497, 43.6648], [2.785069, 0.353391, 25.690252], [2.785876, 0.35336, 33.680092], [2.786683, 0.353329, 41.669932], [0.017654, 3.123268, 25.690825], [0.018461, 3.123237, 33.680665], [0.019268, 3.123206, 41.670505], [2.739335, 0.399757, 21.690149], [2.740142, 0.399726, 29.679989], [2.740949, 0.399695, 37.669829], [2.741756, 0.399664, 45.659669], [5.507557, 3.153849, 29.679415], [5.508364, 3.153818, 37.669255], [5.509171, 3.153787, 45.659095]]}, "structure_after_relaxing_A": {"symbols": ["O", "O", "O", "O", "O", "O", "O", "O", "O", "O", "O", "O", "O", "O", "O", "O", "O", "O", "O", "O", "O", "O", "O", "O", "O", "O", "O", "O", "O", "O", "O", "O", "O", "Ta", "Ta", "Ta", "Ta", "Ta", "Ta", "Ta", "Ta", "Ta", "Ta", "Ta", "Ag", "Ag", "Ag", "Ag", "Ag", "Ag", "Ag", "Ag", "Ag", "Ag", "Ag", "O", "O", "O", "O", "O", "O", "O", "O", "O", "O", "O", "O", "O", "O", "O", "O", "O", "O", "O", "O", "O", "O", "O", "O", "O", "O", "O", "O", "O", "O", "O", "O", "O", "O", "O", "O", "O", "O", "O", "Ta", "Ta", "Ta", "Ta", "Ta", "Ta", "Ta", "Ta", "Ta", "Ta", "Nb", "Nb", "Nb", "K", "K", "K", "Ag", "Ag", "Ag", "K", "K", "K", "K", "Ag", "Ag", "Ag"], "cell": [[5.524, 0.0, 0.0], [0.0, 5.524, 0.0], [0.002623, 0.376482, 47.65972]], "positions": [[1.201427, 1.951985, 47.401252], [1.178247, 1.719462, 7.688302], [1.16825, 1.866249, 15.590891], [3.940247, 1.316416, 8.088236], [3.929901, 1.443006, 15.968737], [1.561303, 4.701036, 47.622191], [1.583753, 4.481462, 7.688302], [1.596284, 4.63145, 15.583908], [4.345753, 4.078416, 8.088236], [4.364043, 4.198297, 15.960251], [0.239265, 0.109905, 1.970142], [0.27963, 0.171174, 9.860336], [0.241533, 0.311499, 17.743984], [2.52774, 2.699488, 1.974866], [2.48237, 2.933174, 9.860336], [2.521929, 3.098785, 17.740326], [1.595542, 1.240315, 4.16439], [1.583753, 1.384886, 12.032371], [1.521511, 1.578867, 19.819148], [4.365635, 1.670368, 3.794631], [4.345753, 1.787932, 11.632437], [4.30059, 1.902709, 19.626202], [1.168022, 4.000515, 4.087674], [1.178247, 4.146886, 12.032371], [1.180686, 4.305615, 19.900048], [3.931906, 4.425853, 3.721872], [3.940247, 4.549932, 11.632437], [3.929048, 4.69618, 19.551197], [5.246219, 0.076054, 5.917034], [5.24437, 0.239643, 13.804471], [3.029833, 2.88326, 5.916223], [3.04163, 3.001643, 13.804471], [2.934391, 3.15297, 21.707075], [0.007496, 0.046383, -0.001413], [5.524, 0.136939, 7.888269], [5.517888, 0.250933, 15.772261], [2.762, 2.898939, 7.888269], [2.754877, 3.018343, 15.772374], [5.543046, 0.097443, 3.948513], [5.524, 0.205409, 11.832404], [5.521894, 0.321372, 19.714757], [2.778602, 2.854832, 3.939201], [2.762, 2.967409, 11.832404], [2.748165, 3.09624, 19.71641], [2.7583, 0.063564, 1.965334], [2.748372, 0.171174, 9.860336], [2.741699, 0.302212, 17.743925], [0.01527, 2.82358, 1.957064], [0.013628, 2.933174, 9.860336], [-0.001661, 3.045172, 17.767398], [2.782384, 0.105692, 5.919732], [2.775628, 0.239643, 13.804471], [5.517421, 2.874109, 5.912937], [5.510372, 3.001643, 13.804471], [5.503485, 3.100764, 21.729775], [1.256767, 1.867492, 23.546874], [1.257535, 1.881376, 31.496003], [1.261116, 1.882144, 39.485359], [4.012208, 1.620521, 23.749705], [4.017167, 1.629914, 31.680891], [4.020913, 1.631705, 39.674502], [3.95563, 1.196698, 0.096592], [1.492436, 4.624724, 23.667462], [1.508852, 4.647172, 31.679189], [1.512574, 4.648373, 39.66559], [4.252734, 4.394665, 23.858035], [4.268483, 4.395711, 31.864077], [4.270613, 4.397474, 39.852417], [4.321437, 3.978246, 0.16739], [0.096648, 0.494604, 25.700848], [0.093588, 0.525447, 33.678464], [0.105916, 0.518049, 41.667268], [2.60542, 3.056584, 25.6954], [2.612291, 3.046717, 33.674811], [2.613905, 3.054273, 41.664587], [1.254448, 1.875177, 27.872223], [1.253546, 1.885383, 35.859667], [1.278179, 1.872514, 43.843532], [4.012464, 1.618736, 27.684004], [4.013407, 1.627069, 35.67422], [4.02239, 1.621206, 43.648853], [1.515716, 4.643932, 27.704653], [1.513419, 4.649986, 35.6757], [1.522074, 4.641716, 43.685326], [4.277242, 4.377245, 27.510975], [4.273279, 4.391672, 35.490254], [4.294001, 4.381882, 43.467376], [5.403, 0.329593, 21.711768], [5.429221, 5.749818, 29.686483], [5.433237, 5.751609, 37.671457], [5.419395, 5.763641, 45.659632], [2.916163, 3.224845, 29.689235], [2.914534, 3.230338, 37.67511], [2.961507, 3.218102, 45.666347], [5.523614, 0.357412, 23.701193], [5.525009, 0.376543, 31.68004], [5.527786, 0.377836, 39.670794], [2.762722, 3.109117, 23.70471], [2.763009, 3.138543, 31.68004], [2.765549, 3.141063, 39.667535], [2.762224, 2.806263, -0.004186], [5.515085, 0.368666, 27.690699], [5.525413, 0.376528, 35.67496], [5.522245, 0.404218, 43.667434], [2.752352, 3.135055, 27.694054], [2.763413, 3.138528, 35.67496], [2.769606, 3.165627, 43.659645], [2.776264, 0.338138, 25.700183], [2.785876, 0.35336, 33.680092], [2.786881, 0.359414, 41.669414], [0.009523, 3.110463, 25.701514], [0.018461, 3.123237, 33.680665], [0.027441, 3.128641, 41.664915], [2.75381, 0.344266, 21.717942], [2.738843, 0.398078, 29.685528], [2.740949, 0.399695, 37.669829], [2.747109, 0.427906, 45.655077], [5.5055, 3.148384, 29.683149], [5.508364, 3.153818, 37.669255], [5.517906, 3.185553, 45.635273]]}}, "run_times": ["r²SCAN relaxation of a strained layer in the DFT code, 4 runs (20 atoms): 31 to 98 s each on 16 vCPUs (AMD EPYC, Intel Xeon).", "r²SCAN bands and permittivity of a strained layer in the DFT code, 2 runs (20 atoms): 96 to 121 s each on 16 vCPUs (AMD EPYC, Intel Xeon).", "r²SCAN, HSE06, dielectric-dependent hybrid and spin–orbit levels of a strained layer in the DFT code, 2 runs (20 atoms): 78 to 191 s each on 16 vCPUs (AMD EPYC, Intel Xeon).", "r²SCAN relaxation of the superlattice (120 atoms): 471 s on 16 vCPUs (Intel Xeon)."]}